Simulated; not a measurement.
{"formula": "Ni4PdCu3", "space_group": "P2/c", "property": "barrier to an atom's migration", "of": {"atom": "Ni", "mechanism": "vacancy", "path": "the easiest"}, "method": {"name": "a search for hops in the learned potential PET-OMat, which gave no path to be calculated in r²SCAN", "program": "UPET 0.3.1 and ASE 3.30", "known_error": "For vacancies in eight pure metals in our tests, plain r²SCAN missed measured barriers by 0.12 eV on average."}, "notes": ["Within one search, any second potential only recalculates the energies, with no atom moved, and its figures aren't given here.", "The remaining notes are on the crystal's structure and ground state.", "r²SCAN can give a metal moments that are too large, or that the real one lacks, and can choose the wrong order."], "caution": "The crystal's structure or ground state is in some doubt; see the notes after the results.", "structure": {"cell": {"a": 4.348, "b": 5.132, "c": 8.385, "beta": 100.87}, "sites": [["Ni", "2e", 0, 0.1179, 0.25], ["Ni", "2f", 0.5, 0.8901, 0.25], ["Ni", "4g", 0.2498, 0.1146, 0.0016], ["Pd", "2e", 0, 0.6264, 0.25], ["Cu", "2f", 0.5, 0.366, 0.25], ["Cu", "4g", 0.2589, 0.3701, 0.5009]], "relaxed_in": "r²SCAN", "starting_structure": "a calculated one from the Alexandria database"}, "values": {"barrier_eV": null}, "ground_state": {"method": "r²SCAN", "program": "dft", "energy_above_hull_meV_per_atom": 89, "magnetic_order": "ferromagnetic", "kind_of_order_is_decided_in_this_method": false}, "notes_on_the_results": {"notes": ["No barrier is given, since in the learned potential PET-OMat an atom of Cu leaves its own site and fills the vacancy, which is then no longer one of Ni.", "The search ran in the learned potential PET-OMat, in a supercell of 64 atoms that repeats every 10.1 Å, with the crystal's lattice held. The vacancy and its saddles were then relaxed again in a cell of 256 atoms (14.4 Å), whose energies are given.", "The vacancy is lowest at Ni3. It is 0.03 eV higher at Ni2 and 0.07 eV higher at Ni1.", "Energies are counted from the vacancy's lowest form. The vacancy's lowest hops are one from Ni3 to Ni3, of 2.47 Å along ⟨210⟩, with its saddle at 0.78 eV; one from Ni1 to Ni1, of 5.13 Å along b, at 0.81 eV (3.67 in the smaller cell); one from Ni3 to Ni2, of 2.45 Å along ⟨111⟩, at 0.87 eV; one from Ni3 to Ni3, of 2.48 Å along ⟨210⟩, at 0.93 eV; one from Ni3 to Ni1, of 2.52 Å along [1 0 −1], at 1.09 eV. Of 26 candidate hops, 14 were followed to a saddle. The search dropped 5 of the 26 beforehand, for lying over about 5 eV halfway or for sliding to another resting place.", "As the potential relaxes them, without DFT, the hops that it followed to a saddle cross the crystal along b at 0.81 eV, which fails a check and may be far off. That figure doesn't count as a value. Every barrier, place, length and energy here, but the perfect crystal's, comes from structures that the learned potential relaxed and DFT didn't.", "The remaining notes are on the crystal's structure and ground state.", "The magnetic order is undecided, since the lowest states are too close to rank with confidence."]}, "run_times": {"this_property": ["The learned potential PET-OMat, relaxations and nudged elastic bands for a vacancy's hops, then single points of the smaller cell in MACE-MPA-0 (63 atoms, at least 14 paths, minima and saddles relaxed again with 255 atoms): 2.8 h on 16 vCPUs (AMD EPYC)."]}}